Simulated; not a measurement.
{"formula": "Mg2Cd3TeS4", "space_group": "I-4m2", "property": "spin–orbit splittings at the band edges", "method": {"name": "r²SCAN with spin–orbit coupling", "program": "dft", "known_error": "In our tests on 11 semiconductors with no atom heavier than tellurium, r²SCAN's split-off energies were typically 5% under the measured ones (in Carrier and Wei, arXiv:cond-mat/0403409), while its gaps are usually too narrow, and its spin splittings have had only one test against measurement (Sakano et al., arXiv:1205.3005)."}, "notes": ["The bands, and so the gap, were made self-consistent with spin–orbit coupling, with no atom moved.", "The remaining notes are on the crystal's structure and ground state.", "The gap in r²SCAN+rVV10 is typically 20 to 30% too narrow, by our tests."], "values": {"r²SCAN_gap_without_the_coupling_eV": 1.39, "r²SCAN_gap_with_the_coupling_eV": 1.31, "valence_top_at": "Γ", "conduction_bottom_at": "Γ", "valence_spin_splitting_meV": 1, "valence_spin_splitting_coefficient_α_eV_Å": 0.09, "conduction_spin_splitting_meV": 0, "conduction_spin_splitting_coefficient_α_eV_Å": "under 0.05"}, "structure": {"cell": {"a": 4.211, "c": 28.911}, "sites": [["Mg", "4e", 0, 0, 0.4066], ["Cd", "2a", 0, 0, 0], ["Cd", "4e", 0, 0, 0.1875], ["Te", "2c", 0, 0.5, 0.25], ["S", "4f", 0, 0.5, 0.0495], ["S", "4f", 0, 0.5, 0.6375]], "relaxed_in": "r²SCAN+rVV10", "starting_structure": "a calculated one, made by putting other elements into a structure from the Materials Project or the Crystallography Open Database and relaxing it with the learned potential PET-OMat"}, "ground_state": {"method": "r²SCAN+rVV10", "program": "dft", "energy_above_hull_meV_per_atom": 51, "magnetic_order": "none"}, "notes_on_the_results": {"notes": ["Without the coupling, neither edge is a threefold level that lies clear of the other bands, so no split-off energy is given.", "Spins at the valence edge: the band's two branches lie within 1 meV of each other. Near Γ they part by 2αk, with a linear coefficient α of 0.09 eV Å across [0 0 1] and next to nothing along it. The two branches carry next to no spin.", "Spins at the conduction edge: the band's two branches lie within 1 meV of each other. Near Γ they have no splitting that is linear in k, or one with a coefficient under 0.05 eV Å."]}, "run_times": {"this_property": ["r²SCAN single point, 2 runs (10 atoms): 9 s (243 k-points) and 17 s (49 k-points) on 4 vCPUs.", "r²SCAN single point with band energies, 2 runs (10 atoms, 49 k-points): 11 s (bands at 8 k-points) and 23 s (bands at 34 k-points) on 4 vCPUs (AMD EPYC).", "r²SCAN+SOC single point with band energies (10 atoms, 49 k-points, with a search for the band edges over many further k-points): 1.7 min on 16 vCPUs (AMD EPYC).", "Together these used 31 vCPU-minutes."]}}